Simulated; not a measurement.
{"property": "core-level binding energies and their shifts (XPS)", "surface": "bare anatase TiO₂(101)", "species": "MoOCl4 (tetrachlorooxomolybdenum), adsorbed whole. Its Mo is bonded to 1 O of the surface; 2 of its Cl are each bonded to 1 Ti of the surface.", "structure_from": "r²SCAN+rVV10 in our DFT code relaxed it, after a search with a learned potential. It's the lowest structure found in which the adsorbate stays whole, but the search also met a lower product of a reaction. In that functional it lies at -1.63 eV from the clean slab and the free adsorbate.", "series": ["Core levels after adsorption of compounds of Mo on bare anatase TiO₂(101), changing the ligands", "Core levels after adsorption of MoOCl4 on bare oxides, changing the oxide"], "slab": "The slab was cut from the bulk crystal, with 4 corrugated layers, of which the lowest is held. Its back is bare and relaxed. Here its cell has 97 O, 48 Ti, Mo and 4 Cl in all, on 1.16 nm², which makes 0.86 of the added species per nm².", "definition": "A binding energy is the energy that takes one electron out of that atom's core shell, with the other electrons relaxed and the nuclei held, as in the main line of an X-ray photoelectron spectrum (XPS). It counts from the clean face's vacuum level, with the substrate's own lines held where they are on the clean face, as spectra are aligned in practice. A measured spectrum counts from the sample's Fermi level, and so lies several eV lower, so it's the distances between the lines here, the substrate's included, that compare with one. A shift is this line less the other, so that a positive one is a higher binding energy. Its initial-state part is the change in the depth of the shell's Kohn–Sham level without a hole, and its final-state part is the rest, which is negative where the hole is better screened. Satellites, multiplets and vibrations are left out.", "method": "Plane-wave PAW DFT in VASP 6.6.1, in r²SCAN, HSE06 and PBEsol, all on that one structure, with a cutoff of 450 eV, real-space projectors, Gaussian smearing of 0.05 eV, the Γ point, and the Coulomb kernel cut off across the vacuum. The PAW files are O, Ti_sv, Mo_sv and Cl_GW. Each energy is the difference of two self-consistent total energies, with and without the hole (ΔSCF). The hole is spherical and has no spin, and the rest of the core is frozen. The runs have no spin. The electron leaves the slab. Our own classical correction turns the thin slab, with a hole in every cell, into a thick solid with one hole. It treats the hole as a charge in a layered dielectric (after Komsa and Pasquarello, Phys. Rev. Lett. 110, 095505, 2013), whose permittivity is the slab's own answer to a field in r²SCAN. With a hole the bands' fillings are held, with few or no empty bands, so VASP's warnings of too few bands and of their order are expected. The energy is minimised until a step gains under 3 meV, or for at most 16 steps (twice, if those still gain over 30), in PBEsol from the ground state's orbitals, and then in each other functional from the last one's. That aims at the state which grows out of the ground state, though where the hole pulls an empty level down, electrons can drift into it. Charges are Bader's, from critic2, and count the hole's own. They're only a rough guide to a shift, since a hole makes its atom's basin swell, and the border between two atoms of one element moves easily. So a species' gain of Bader electrons overstates what the hole draws from the slab, most of all where its atom is bonded to the surface. A bond here is a distance within about 0.4 Å of the sum of two covalent radii.", "scale": "", "known_errors": "Our lab check was on OH, water and small molecules on oxides, half of them on TiO₂. r²SCAN missed 14 measured shifts between two lines of one element in one sample by 0.30 eV on average, or 11% of their mean size (HSE06 by 0.31 eV and PBEsol by 0.29 eV), and by 1.1 at most, and had the right sign in 14 of the 14 of 0.2 eV or more. It missed 4 distances between lines of unlike elements by 0.34 eV on average, or 0.16% (HSE06 by 0.26 eV and PBEsol by 0.53 eV), and by 0.5 at most. That met our own marks. It had no case like this one, with such a species on this sort of substrate, so these values' errors may be larger. A transition metal's own line in a compound is less sure: r²SCAN missed 6 measured shifts of Ti, Cr, Fe and Co between gases by 0.45 eV on average, or 18% (HSE06 by 0.30 eV). The scale of Mo and Ti is set in a metallic crystal, and carries over to other materials less well. On such scales r²SCAN's binding energies of gases were off from measurements by -0.1 to +0.1 eV for Sn, -1.2 to -0.3 eV for Ti, -1.1 to -0.3 eV for Cr, +0.3 to +0.4 eV for Fe and +0.2 to +0.9 eV for Co (at most 0.3%), and no other element was tested. A distance between such a line and another element's has that error too, and shifts between like compounds should be surer. On the molecules by which we chose the PAW files, r²SCAN's shifts differed on average from those of all-electron PySCF, whose whole core relaxes, by 0.17 eV for Mo (3%; 4 molecules; 0.04 eV in the final-state part alone), 0.09 eV for Cl (3%; 7 molecules; 0.03 eV in the final-state part alone), 0.03 eV for O (2%; 8 molecules; 0.05 eV in the final-state part alone) and 0.09 eV for Ti (3%; 3 molecules; 0.10 eV in the final-state part alone). In tests on a few insulators and semiconductors, a line moved by 0.03 eV on average and 0.16 at most with the holes twice as far apart, at the same coverage (21 holes, in PBEsol); by 0.03 eV on average and 0.10 at most with a thicker slab (9 holes, in PBEsol); by 0.01 eV on average and 0.08 at most with a finer k-mesh (15 holes, in PBEsol); by 0.03 eV on average and 0.13 at most with a cutoff of 600 eV and exact projectors (9 holes, in r²SCAN). Between our thin slabs of one compound, the distance of the substrate's own lines from each other varies by up to about 0.4 eV (0.7 in SrTiO₃). No shift of a surface species from a free molecule was checked against measurements, and such a one also has the error of the face's vacuum level. The lines are for this coverage, and include the field of the species in the other cells. In three PBEsol tests outside metals, a quarter of the coverage moved a line by 0.14 to 0.37 eV, or 14 to 27% of the species' change to the vacuum level. A line also depends on its structure: bonds 0.02 Å shorter moved one molecule's Hf 4f by 0.22 eV.", "doubts_on_the_structure": ["It counts as whole, but has 1 Mo–Cl bond stretched by over 18%, and so has gone part of the way to a reaction."], "substrate": {"about": "Its own lines are of a hole on one atom near the clean slab's middle, which is only 6 Å under its outermost atoms, moved by their initial-state shifts to the mean of that element's atoms there.", "binding_energy_eV": {"Ti 2p3/2": {"r²SCAN": 463.4, "HSE06": 463.7, "PBEsol": 462.98}, "O 1s": {"r²SCAN": 535.58, "HSE06": 535.64, "PBEsol": 535.67}}, "electronic_permittivity_in_the_slab's_middle_in_r²SCAN": 5.4, "change_of_the_vacuum_level_from_the_clean_face's_in_r²SCAN_eV": 0.5}, "lines": [{"line": "Mo 3d5/2", "atom": "Mo1", "which_is": "Mo in MoOCl4, bonded to O and 4 Cl, and to O of the surface", "atoms_like_it_with_itself": 1, "bond_lengths_ang": {"O": [1.66], "Cl": [2.28, 2.28, 2.43, 2.86], "surface O": [1.9]}, "height_over_the_clean_face's_outermost_heavy_atom_ang": 2.0, "doubt": "Its energy was slow to settle, probably as electrons drifted into a level that the hole pulls down. So every functional's value may include some or all of that transfer, and a measured line may be split, or lie higher. The functionals differ by over 1 eV, which is far more than usual.", "binding_energy_eV": {"r²SCAN": 238.32, "HSE06": 239.22, "PBEsol": 237.73}, "shifts": [{"from": "free MoOCl4's Mo bonded to O and 4 Cl", "eV": {"r²SCAN": -1.75, "HSE06": -1.57, "PBEsol": -1.8}, "initial-state_part_in_r²SCAN_eV": -0.19, "final-state_part_in_r²SCAN_eV": -1.56}], "in_r²SCAN": {"bader_charge_without_and_with_the_hole_e": [2.48, 2.12], "species'_gain_of_bader_electrons_with_the_hole": 0.48, "correction_for_the_hole's_images_already_included_eV": 3.5}}, {"line": "Cl 2p3/2", "atom": "Cl2", "which_is": "Cl in MoOCl4, bonded to Mo, and to Ti of the surface", "atoms_like_it_with_itself": 1, "bond_lengths_ang": {"Mo": [2.86], "surface Ti": [2.39]}, "height_over_the_clean_face's_outermost_heavy_atom_ang": 1.5, "binding_energy_eV": {"r²SCAN": 203.34, "HSE06": 203.42, "PBEsol": 203.35}, "shifts": [{"from": "free MoOCl4's Cl bonded to Mo", "eV": {"r²SCAN": -2.45, "HSE06": -2.42, "PBEsol": -2.46}, "initial-state_part_in_r²SCAN_eV": -1.38, "final-state_part_in_r²SCAN_eV": -1.07}], "in_r²SCAN": {"bader_charge_without_and_with_the_hole_e": [-0.63, 0.04], "species'_gain_of_bader_electrons_with_the_hole": 0.24, "correction_for_the_hole's_images_already_included_eV": 3.44}}, {"line": "Cl 2p3/2", "atom": "Cl3", "which_is": "Cl in MoOCl4, bonded to Mo, and to Ti of the surface", "atoms_like_it_with_itself": 1, "bond_lengths_ang": {"Mo": [2.43], "surface Ti": [2.65]}, "height_over_the_clean_face's_outermost_heavy_atom_ang": 1.6, "binding_energy_eV": {"r²SCAN": 204.1, "HSE06": 204.2, "PBEsol": 204.09}, "shifts": [{"from": "free MoOCl4's Cl bonded to Mo", "eV": {"r²SCAN": -1.69, "HSE06": -1.64, "PBEsol": -1.72}, "initial-state_part_in_r²SCAN_eV": -0.54, "final-state_part_in_r²SCAN_eV": -1.15}], "in_r²SCAN": {"bader_charge_without_and_with_the_hole_e": [-0.55, 0.05], "species'_gain_of_bader_electrons_with_the_hole": 0.21, "correction_for_the_hole's_images_already_included_eV": 3.5}}, {"line": "O 1s", "atom": "O4", "which_is": "O in MoOCl4, bonded to Mo", "atoms_like_it_with_itself": 1, "bond_lengths_ang": {"Mo": [1.66]}, "height_over_the_clean_face's_outermost_heavy_atom_ang": 2.2, "binding_energy_eV": {"r²SCAN": 537.18, "HSE06": 537.4, "PBEsol": 537.12}, "shifts": [{"from": "the substrate's own line", "eV": {"r²SCAN": 1.6, "HSE06": 1.75, "PBEsol": 1.45}, "initial-state_part_in_r²SCAN_eV": 1.69, "final-state_part_in_r²SCAN_eV": -0.09}, {"from": "free MoOCl4's O bonded to Mo", "eV": {"r²SCAN": -1.94, "HSE06": -1.83, "PBEsol": -1.99}, "initial-state_part_in_r²SCAN_eV": -0.48, "final-state_part_in_r²SCAN_eV": -1.46}], "in_r²SCAN": {"bader_charge_without_and_with_the_hole_e": [-0.66, -0.47], "species'_gain_of_bader_electrons_with_the_hole": 0.31, "correction_for_the_hole's_images_already_included_eV": 3.55}}, {"line": "Cl 2p3/2", "atom": "Cl5", "which_is": "Cl in MoOCl4, bonded to Mo", "atoms_like_it_with_itself": 2, "bond_lengths_ang": {"Mo": [2.28]}, "height_over_the_clean_face's_outermost_heavy_atom_ang": 4.1, "doubt": "Its energy was slow to settle, probably as electrons drifted into a level that the hole pulls down. So every functional's value may include some or all of that transfer, and a measured line may be split, or lie higher. ", "binding_energy_eV": {"r²SCAN": 203.96, "HSE06": 204.11, "PBEsol": 203.96}, "shifts": [{"from": "free MoOCl4's Cl bonded to Mo", "eV": {"r²SCAN": -1.83, "HSE06": -1.73, "PBEsol": -1.85}, "initial-state_part_in_r²SCAN_eV": -0.49, "final-state_part_in_r²SCAN_eV": -1.34}], "in_r²SCAN": {"bader_charge_without_and_with_the_hole_e": [-0.41, 0.12], "species'_gain_of_bader_electrons_with_the_hole": 0.33, "range_of_the_like_atoms'_initial-state_shifts_from_this_one_eV": [0.0, 0.28], "correction_for_the_hole's_images_already_included_eV": 3.72}}, {"line": "Ti 2p3/2", "atom": "Ti6", "which_is": "surface Ti bonded to 5 O, and to Cl of the species", "atoms_like_it_with_itself": 2, "bond_lengths_ang": {"O": [1.83, 1.84, 1.95, 1.95, 2.06], "species Cl": [2.65]}, "height_over_the_clean_face's_outermost_heavy_atom_ang": -0.8, "binding_energy_eV": {"r²SCAN": 463.27, "HSE06": 463.55, "PBEsol": 462.85}, "shifts": [{"from": "the substrate's own line", "eV": {"r²SCAN": -0.13, "HSE06": -0.15, "PBEsol": -0.13}, "initial-state_part_in_r²SCAN_eV": -0.23, "final-state_part_in_r²SCAN_eV": 0.1}], "in_r²SCAN": {"bader_charge_without_and_with_the_hole_e": [2.28, 2.07], "range_of_the_like_atoms'_initial-state_shifts_from_this_one_eV": [0.0, 0.13], "correction_for_the_hole's_images_already_included_eV": 3.22}}, {"line": "O 1s", "atom": "O7", "which_is": "surface O bonded to 2 Ti, and to Mo of the species", "atoms_like_it_with_itself": 1, "bond_lengths_ang": {"Ti": [2.07, 2.1], "species Mo": [1.9]}, "height_over_the_clean_face's_outermost_heavy_atom_ang": 0.1, "binding_energy_eV": {"r²SCAN": 536.45, "HSE06": 536.54, "PBEsol": 536.49}, "shifts": [{"from": "the substrate's own line", "eV": {"r²SCAN": 0.87, "HSE06": 0.9, "PBEsol": 0.82}, "initial-state_part_in_r²SCAN_eV": 0.86, "final-state_part_in_r²SCAN_eV": 0.01}], "in_r²SCAN": {"bader_charge_without_and_with_the_hole_e": [-1.13, -0.76], "correction_for_the_hole's_images_already_included_eV": 3.43}}], "agreement_of_the_functionals": {"shifts_whose_sign_they_agree_on": 8, "shifts_whose_sign_they_disagree_on": 0, "their_mean_span": "0.13 eV, or 8% of the shifts' mean size"}, "clean_face's_top_atoms'_binding_energies_in_r²SCAN_eV": ["O bonded to 2 Ti, 0.0 Å deep: 535.58", "Ti bonded to 5 O, 0.9 Å deep: 463.26", "O bonded to 3 Ti, 0.6 Å deep: 535.92", "Ti bonded to 6 O, 1.4 Å deep: 463.46", "O bonded to 3 Ti, 1.4 Å deep: 535.66", "O bonded to 3 Ti, 2.4 Å deep: 536.18"], "structure": {"about": "In Å, with z along the outward normal. The atoms with lines are numbered, and the rest of the species and the slab's nearest atoms follow.", "cell_ang": [[11.325, 0.0, 0.0], [0.0, 10.247, 0.0], [0.0, 0.0, 27.0]], "atoms": ["Mo1 0.00 0.00 0.00", "Cl2 1.95 2.05 -0.44", "Cl3 -1.47 1.89 -0.41", "O4 -1.20 -1.11 0.27", "Cl5 0.16 0.90 2.09", "Ti6 -1.67 3.15 -2.73", "O7 0.18 -0.22 -1.88", "Cl 1.82 -1.32 0.37", "O -1.62 4.79 -1.93", "O -1.71 4.13 -4.29", "O 0.24 2.72 -2.83", "O -3.55 2.66 -2.63", "O -1.65 1.22 -3.46", "Ti 0.25 -2.02 -2.90", "Ti 0.27 0.97 -3.60", "Ti 2.15 3.13 -2.56", "O 0.24 -0.99 -4.32", "Ti -1.68 5.92 -3.36", "O 2.13 1.21 -3.45", "O -1.63 -2.44 -2.60", "O 2.11 -2.41 -2.63", "Ti -3.53 0.82 -3.41", "O 4.04 2.67 -2.65", "O 2.12 4.82 -1.90", "O -3.52 -0.34 -1.98", "O 4.03 -0.33 -2.00"]}, "run_times": ["the ground state of a slab in VASP, in PBEsol and then r²SCAN and then HSE06, with its answer to a field (150 atoms): 3,898 s on 16 vCPUs (AMD EPYC).", "a core hole of a slab in VASP, in PBEsol and then r²SCAN and then HSE06, 7 runs (150 atoms): 2,403 to 4,650 s each on 16 vCPUs (AMD EPYC, Intel Xeon)."]}